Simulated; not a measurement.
{"formula": "Fe2WO6", "space_group": "Pbcn", "property": "a calculation that gave no result", "of": {"calculation": "magnetocrystalline anisotropy", "settings": {"functional": "r2SCAN", "self-consistent": false}}, "method": {"name": "magnetocrystalline anisotropy, for the crystal as relaxed in r²SCAN+U (U = 2.5 eV on Fe and 3 eV on W)", "program": "dft"}, "notes": ["The remaining notes are on the crystal's structure and ground state.", "In our tests on oxides, the gap in r²SCAN with a U missed measured ones by 0.5 eV on average, and was about as often too wide as too narrow.", "r²SCAN+U can choose the wrong magnetic order, or give one to a crystal that really has none."], "structure": {"cell": {"a": 4.576, "b": 16.739, "c": 4.977}, "sites": [["Fe", "4c", 0, 0.0554, 0.25], ["Fe", "4c", 0, 0.7247, 0.25], ["W", "4c", 0, 0.3858, 0.25], ["O", "8d", 0.2237, 0.2975, 0.0829], ["O", "8d", 0.2269, 0.3739, 0.5689], ["O", "8d", 0.2379, 0.0412, 0.5952]], "relaxed_in": "r²SCAN+U (U = 2.5 eV on Fe and 3 eV on W)", "starting_structure": "a measured one from the Crystallography Open Database"}, "ground_state": {"method": "r²SCAN+U", "program": "dft", "energy_above_hull_meV_per_atom": 10, "magnetic_order": "antiferromagnetic"}, "notes_on_the_results": {"notes": ["The anisotropy is not settled, since spin–orbit coupling cants the spins or mixes the levels too strongly for second variation to hold. Second variation gives K = 1033.24 MJ/m³, which isn't given as a value. Spin–orbit coupling is added to the collinear state by second variation. In r²SCAN the spin moments within atomic spheres are Fe1 ±3.85, Fe2 ±3.78, W ±0.04, O1 ±0.03, O2 ±0.08, O3 ±0.16 μB. This calculation leaves out the U, so its moments and gap differ from the ground state's. Without spin–orbit coupling, and on a rough k-mesh, the gap is about 1.2 eV. The finest k-mesh has 810 points, with 207 empty bands and a smearing of 0.05 eV."]}, "run_times": {"this_calculation": ["r²SCAN single point with force-theorem magnetic anisotropy, 3 runs (36 atoms, 30 k-points, spin-polarised): from 86 s to 9.5 min (810-point k-mesh for the non-self-consistent bands) on 16 vCPUs (AMD EPYC), summing to 16 min.", "pymatgen, Ewald sums of magnetic dipoles: 1 s on 4 vCPUs (AMD EPYC).", "Together these used 4.3 vCPU-hours."]}}